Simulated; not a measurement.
{"formula": "La3InTe2", "space_group": "Immm", "property": "optical response and colour of a metal", "method": {"name": "r²SCAN+rVV10", "program": "dft", "known_error": "In our tests on 21 metals, its reflectance near 633 nm missed the measured one by 4 percentage points in the median, but by 19 to 28 in copper, TiN and AuAl₂, and in an earlier test by 38 in VN."}, "notes": ["The spectrum is that of independent particles, without local fields or spin–orbit coupling. The free electrons' damping isn't calculated, but taken as 0.1 eV. The transitions between bands are smeared by 0.1 eV, and their lifetimes, which would smooth peaks and dips, are left out.", "A reflectance is a flat surface's at normal incidence, and the colour is that of its mirror reflection in daylight. They and ε are means over polarisations. The film is free-standing and has that mean ε, and the sunlight is AM1.5G. The sphere is far smaller than the wavelength, and a value for a range is a mean over photon energy. The dip is the lowest clear local minimum from 390 to 750 nm, and its place is only rough.", "r²SCAN+rVV10 misplaces the f levels of La, so the transitions from or to them are unreliable.", "The lowest plasmon is taken as the first energy at which ε₁ rises through zero with an ε₂ under 2, or under 5 if that zero is sharp. The strongest peak of energy loss can lie far higher. Over 8 eV ε₁ often grazes zero, so the plasmon can be many eV wide, and another zero could have counted. Its energy hasn't been tested against measurement."], "structure": {"cell": {"a": 4.497, "b": 6.496, "c": 14.111}, "sites": [["La", "2a", 0, 0, 0], ["La", "4i", 0, 0, 0.3338], ["In", "2d", 0.5, 0, 0.5], ["Te", "4j", 0.5, 0, 0.1677]], "relaxed_in": "r²SCAN+rVV10", "starting_structure": "a calculated one from the Alexandria database"}, "values": {"unscreened_plasma_energy_of_free_electrons_eV": 2.12, "least_unscreened_plasma_energy_over_polarisations_eV": 1.78, "polarisation_of_plasmon_and_onset": "along a", "lowest_plasmon_eV": 10.69, "interband_onset_eV": null, "reflectance_percent": {"450 nm": 22, "550 nm": 35, "633 nm": 39, "650 nm": 40}, "permittivity_at_633_nm": {"ε1": 0.71, "ε2": 8.9}, "dip_in_reflectance": {"wavelength_nm": 440, "reflectance_percent": 22}, "interband_ε2": {"0.5 eV": 33, "0.75 eV": 28, "1 eV": 22, "1.25 eV": 16, "1.5 eV": 13, "2 eV": 8.6, "3 eV": 5.4, "5 eV": 7.3}, "colour_CIELAB": {"L*": 65, "a*": 0, "b*": 15, "C*": 15}, "sunlight_absorbed_by_an_opaque_piece_percent": 58, "daylight_through_a_10_nm_film_percent": 50, "width_of_hyperbolic_range_eV": 0.0, "absorption_of_a_small_sphere_in_water_um2_per_um3": {"400 to 700 nm": 20, "700 to 1350 nm": 9.4}, "mean_interband_ε2_from_800_to_2500_nm": 22}, "ground_state": {"method": "r²SCAN+rVV10", "program": "dft", "energy_above_hull_meV_per_atom": 26, "magnetic_order": "none"}, "notes_on_the_results": {"notes": ["The free electrons' plasma energy is 2.12 eV (2.3 along a, 2.3 along b and 1.8 along c). The plasmon is given for light polarised along a, where the crystal conducts best. That polarisation's ε₁ first rises through zero at 0.35 eV, but with an ε₂ of 50 that is too damped to count as a plasmon. The lowest zero that is sharp, or has little loss, is the plasmon at 10.69 eV.", "Up to 8 eV, the mean ε₂ of the transitions between bands has local peaks of 9.1 at 4.4 eV and 7.2 at 6.6 eV. For light polarised along a, the ε₂ of the transitions between bands is already over 1 at 0.3 eV, the lowest energy that is looked at, so no onset is given. A clear window, in which it stays under 1 just above the plasmon, is looked for only where the plasmon lies under 5 eV.", "At 633 nm, by axis, ε is 2.9 + 7.7i along a, −1.9 + 11i along b and 1.1 + 8.2i along c. Depending on the polarisation, it reflects 32% along a, 47% along b and 36% along c, a contrast of 15 points.", "Between 0.5 and 5 eV, a small sphere of it in water absorbs with its most prominent peak at 2.47 eV, where its cross-section for each volume is 26 μm² per μm³ and ε is 0.18 + 5.5i for the polarisation that absorbs most. By 5 eV that cross-section has risen further, to 56. The sphere's plasmon needs ε₁ near −3.5 and a small ε₂.", "From 0.58 eV to 1.60 eV, ε₁ is negative for one polarisation and positive for another, and that is the widest of several such stretches. But to count as hyperbolic it has to be larger in size than ε₂ in both, and no such range is 0.05 eV wide. Within that stretch it comes nearest at 0.80 eV, where ε is −4.5 + 26i along a, 1.5 + 27i along b and 7.8 + 29i along c."]}, "run_times": {"this_property": ["r²SCAN+rVV10 single point with independent-particle optics (6 atoms, 320 k-points, 160-point k-mesh for the optics, 132 bands, k·p interpolation between the k-points): 90 s on 4 vCPUs (AMD EPYC)."]}}